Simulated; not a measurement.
{"formula": "Pd2ZrAl", "space_group": "Fm-3m", "property": "relaxed structure and ground state", "method": {"name": "BLYP", "program": "dft", "in_general": "The crystal is relaxed with density functional theory in a plane-wave PAW code, using BLYP, a GGA functional, with spin. DFT starts from a learned potential's guess (PET-MAD or PET-OMat) where that lies near the starting structure, and from the starting structure too where the guess goes far. A few collinear magnetic orders are tried wherever a moment survives, and the relaxation keeps the starting symmetry unless such an order lowers it. All this is at 0 K, for perfectly ordered crystals, without zero-point energy, spin–orbit coupling, a Hubbard U or long-range dispersion forces."}, "values": {"volume_Å3_per_atom": 17.59, "density_g_per_cm3": 7.81, "formation_energy_eV_per_atom": -0.807, "band_gap_eV": 0.0, "magnetic_order": "none"}, "structure": {"cell": {"a": 6.554}, "sites": [["Pd", "8c", 0.25, 0.25, 0.25], ["Zr", "4a", 0, 0, 0], ["Al", "4b", 0.5, 0.5, 0.5]], "relaxed_in": "BLYP", "starting_structure": "a calculated one from the Materials Project", "before_relaxation": {"space_group": "Fm-3m", "cell": {"a": 6.425}, "sites": [["Pd", "8c", 0.25, 0.25, 0.25], ["Zr", "4a", 0, 0, 0], ["Al", "4b", 0.5, 0.5, 0.5]]}}, "notes_on_the_results": {"notes": ["Relaxed Pd₂ZrAl: space group Fm-3m, 4 atoms in the primitive cell, 17.59 Å³ per atom, 7.81 g/cm³", "Neighbours: Pd has 4 Al at 2.84 Å, 4 Zr at 2.84 Å and 6 Pd at 3.28 Å. Zr has 8 Pd at 2.84 Å and 6 Al at 3.28 Å. Al has 8 Pd at 2.84 Å and 6 Zr at 3.28 Å.", "Formation energy: −0.807 eV per atom, from fcc Pd (space group Fm-3m, ferromagnetic in BLYP, unlike the real metal), hcp Zr (space group P6_3/mmc) and fcc Al (space group Fm-3m).", "Magnetism: no moments. No lower state came from starting with parallel or opposed spins.", "Band gap (BLYP): none, so it is a metal. The density of states at the Fermi level, averaged over about 0.1 eV, is 0.74 per eV per atom."]}, "run_times": {"this_calculation": ["BLYP single point, 8 runs: from 2 s (4 atoms, 432 k-points, light settings) to 12 s (4 atoms, 432 k-points, spin-polarised, light settings) on 4 vCPUs, summing to 42 s.", "BLYP relaxation, 2 runs (4 atoms): 6 s (14×14×14 k-mesh, 4 steps) and 12 s (8×8×8 k-mesh, 5 steps) on 4 vCPUs.", "BLYP single point with band energies (4 atoms, 9×9×9 k-mesh, bands at 108 k-points): 16 s on 4 vCPUs (Intel Xeon).", "Together these used 5.1 vCPU-minutes."]}}